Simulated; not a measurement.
{"material": "I4₁md TaAs(001) on I4/m Nb₅Te₄(110)", "family": "joints between two conductors", "design": {"substrate": "Nb5Te4", "film": "TaAs", "fit": 1}, "method": "One abrupt interface between two stoichiometric slabs in vacuum, at 0 K, with the film strained to the substrate. Indices are on the axes of each space group's standard setting. Each crystal was relaxed beforehand in r²SCAN+rVV10 in VASP. The learned potential PET-MAD ranked its faces and endings, and with D3 chose the arrangement, and but for magnetic metals and some other magnets set the film's thinning and inner displacements and each slab's far face, which DFT holds as they are. On earlier builds of our DFT code (PAW, 480 eV, dipole correction), r²SCAN+rVV10 first relaxed up to 6 Å on each side of the interface, and the same atoms of each slab alone, for up to three pairs of endings. The reported pair is the one that then had the highest work of separation less the cost of its two cuts, which is the potential's less what the bare slabs gain in DFT. The (001) of TaAs is cut with its metal outermost. Wherever its bare slab's outer plane isn't yet wholly of As, the method starts that slab again with its outer bilayer slid and turned over, so that each Ta lies over an atom of As in the next bilayer, and each As over one of Ta. The film is then joined to the substrate again. PET-MAD, with D3, tries 48 placings of the two relaxed slabs as rigid bodies, and r²SCAN+rVV10 relaxes the best. That cell ends 0.18 J/m² below the first, so it's reported, and its positions from the learned potential are that placing's. In the reported joined cell, TaAs's outer plane is wholly of As. The other bare slab is the search's own, and may not be its lowest.", "check_against_measurements": {"summary": "The works were compared with published values for 30 pairs. The 6 pairs of solid elements, whose values rest on estimated surface energies, were 0.27 J/m² off (root mean square), but the 24 of a metal on a carbide, nitride or boride, mostly measured as liquid drops and then raised by 28% (the median by which the solid metals' calculated surface energies exceed their liquids' measured surface tensions), were 1.3 J/m² too high on average, and their differences hardly beat predicting none (1.15 against 1.26 J/m²). The work functions of 41 faces, nearly all of elements, were 0.31 eV off, and 0.11 eV too low on average. Works between other compounds, and the distance, are unchecked. About a fifth of the library was added after this comparison: most of its magnets, ordered alloys and semimetals, every crystal of over 24 atoms, and those with Pr, Nd or a noble gas.", "properties": {"work of separation": {"bar": "missed, with an error in a change of 1.18 J/m², against a bar of 0.45 and 1.44 for predicting no change", "least_change_taken_as_resolved": "1.45 J/m²"}, "contact potential": {"bar": "missed, with an error in a change of 0.41 eV, against a bar of 0.30 and 0.82 for predicting no change", "least_change_taken_as_resolved": "0.45 eV"}}}, "warnings": ["Nothing tests how far the two crystals would react in time, or whether this interface could be grown. Other faces, endings or oxygen contents can give very different values."], "caution": "Some of these results are doubtful; see the notes after them.", "substrate": {"formula": "Nb5Te4", "space_group": "I4/m", "lattice_lengths_A": [10.336, 10.336, 3.685], "face": "(110)", "cells_in_the_ending": 1, "outer_planes_before_relaxing": "NbTe, Te at 0.9 Å, Nb at 2.0 Å, Nb at 2.5 Å", "on_the_relaxed_bare_face": "each element's outermost atom lies at a depth of 0.0 Å for Te and 1.0 Å for Nb", "bare_work_function_eV": 4.05}, "film": {"formula": "TaAs", "space_group": "I4_1md", "lattice_lengths_A": [3.437, 3.437, 11.67], "face": "(001)", "cells_in_the_ending": 1, "outer_planes_before_relaxing": "Ta, As at 1.0 Å, Ta at 2.9 Å", "on_the_relaxed_bare_face": "each element's outermost atom lies at a depth of 0.0 Å for As and 1.1 Å for Ta", "note": "The lattice lengths are the unstrained crystal's, and the bare levels the strained film's.", "bare_work_function_eV": 4.32}, "fit": "9 cells of TaAs(001) on 4 of Nb₅Te₄(110), with [2-10] along [1-1-1], in 107.7 Å² and 144 atoms; the film is strained by +4.1% and −2.7% in the plane and −0.3% along its normal", "values": {"work_of_separation_J_per_m2": 0.59, "shortest_distance_across_A": 2.88, "contact_potential_eV": 0.27}, "standard_errors": {}, "definitions": {"work_of_separation_J_per_m2": "The energy to part the interface into two relaxed slabs, with the film still strained.", "shortest_distance_across_A": "The shortest distance between an atom of the substrate and one of the film.", "contact_potential_eV": "The film's work function less the substrate's, on the bare faces that join."}, "search": ["the learned potential PET-MAD, with D3's dispersion, relaxed 32 placings, and has a work of separation of 2.87 J/m² for the first joined cell, against its own bare slabs", "Nb₅Te₄ ends, before relaxing and in one cell of its face, in NbTe, Te at 0.9 Å, Nb at 2.0 Å, Nb at 2.5 Å", "TaAs ends, before relaxing and in one cell of its face, in Ta, As at 1.0 Å, Ta at 2.9 Å"], "other_endings": [], "bonding": "shortest distance across 2.88 Å (As–Nb, the film's atom first); contacts within 1.17 times their covalent radii and 0.7 Å of both atoms' shortest: As–Nb 3.7 per nm² at 2.88–3.14 Å, Ta–Te 0.9 per nm² at 3.16 Å", "structure": {"cell_A": [[-1.842, 7.309, 0.0], [-14.739, 0.0, 0.0], [0.0, 0.0, 38.4]], "symbols": "Te Nb Te Nb Nb Nb Te Nb Te Te Nb Te Nb Nb Nb Te Nb Te Te Nb Te Nb Nb Nb Te Nb Te Te Nb Te Nb Nb Nb Te Nb Te Te Nb Te Nb Nb Nb Te Nb Te Te Nb Te Nb Nb Nb Te Nb Te Te Nb Te Nb Nb Nb Te Nb Te Te Nb Te Nb Nb Nb Te Nb Te As Ta As Ta As Ta As Ta As Ta As Ta As Ta As Ta As Ta As Ta As Ta As Ta As Ta As Ta As Ta As Ta As Ta As Ta As Ta As Ta As Ta As Ta As Ta As Ta As Ta As Ta As Ta As Ta As Ta As Ta As Ta As Ta As Ta As Ta As Ta As Ta", "substrate_atoms": 72, "positions_from_the_learned_potential_A": [[-9.21, 1.66, 6.69], [-9.21, 6.93, 7.39], [-7.37, 4.81, 7.46], [-7.37, 2.36, 8.81], [-9.21, 0.1, 9.33], [-9.21, 5.1, 9.67], [-9.21, 2.59, 10.97], [-7.37, 0.5, 11.48], [-7.37, 5.67, 11.76], [-7.37, 1.64, 14.01], [-7.37, 6.81, 14.29], [-9.2, 4.8, 15.14], [-9.1, 2.12, 16.1], [-11.07, 0.04, 16.42], [-7.15, 5.17, 17.24], [-7.34, 2.38, 18.37], [-9.43, 0.31, 18.56], [-9.2, 5.76, 19.26], [-5.53, 1.66, 6.69], [-5.53, 6.93, 7.39], [-3.69, 4.81, 7.46], [-3.69, 2.36, 8.81], [-5.53, 0.1, 9.33], [-5.53, 5.1, 9.67], [-5.53, 2.59, 10.97], [-3.68, 0.5, 11.48], [-3.68, 5.67, 11.76], [-3.68, 1.64, 14.01], [-3.68, 6.81, 14.29], [-5.53, 4.78, 14.93], [-5.63, 2.18, 16.09], [-9.19, 7.27, 16.61], [-3.91, 5.25, 17.22], [-3.68, 2.56, 18.18], [-5.27, 0.28, 18.57], [-5.52, 5.53, 19.62], [-1.84, 1.66, 6.69], [-1.84, 6.93, 7.39], [-14.74, 4.81, 7.46], [-14.74, 2.36, 8.81], [-1.84, 0.1, 9.33], [-1.84, 5.1, 9.67], [-1.84, 2.59, 10.97], [-14.74, 0.5, 11.48], [-14.74, 5.67, 11.76], [-14.74, 1.64, 14.01], [-14.74, 6.81, 14.29], [-1.84, 4.8, 15.14], [-1.73, 2.12, 16.1], [-3.7, 0.04, 16.42], [-14.52, 5.17, 17.24], [-14.71, 2.38, 18.37], [-2.06, 0.31, 18.56], [-1.84, 5.76, 19.26], [-12.9, 1.66, 6.69], [-12.9, 6.93, 7.39], [-11.05, 4.81, 7.46], [-11.05, 2.36, 8.81], [-12.9, 0.1, 9.33], [-12.9, 5.1, 9.67], [-12.9, 2.59, 10.97], [-11.05, 0.5, 11.48], [-11.05, 5.67, 11.76], [-11.05, 1.64, 14.01], [-11.05, 6.81, 14.29], [-12.9, 4.78, 14.93], [-13.0, 2.18, 16.09], [-16.56, 7.27, 16.61], [-11.28, 5.25, 17.22], [-11.05, 2.56, 18.18], [-12.64, 0.28, 18.57], [-12.89, 5.53, 19.62], [-4.42, 3.2, 31.71], [-5.75, 5.23, 30.73], [-4.82, 1.59, 28.76], [-6.16, 3.62, 27.81], [-6.57, 1.99, 25.87], [-7.9, 4.02, 24.9], [-8.71, 0.78, 22.11], [-6.57, 1.99, 23.17], [-7.9, 4.02, 31.71], [-9.23, 6.05, 30.73], [-8.3, 2.4, 28.76], [-9.64, 4.43, 27.81], [-10.05, 2.81, 25.87], [-11.38, 4.84, 24.91], [-14.86, 5.65, 22.12], [-12.7, 6.87, 23.17], [-7.08, 7.27, 31.71], [-6.56, 1.99, 30.73], [-7.49, 5.65, 28.76], [-6.97, 0.37, 27.81], [-9.23, 6.05, 25.87], [-8.72, 0.78, 24.9], [-4.42, 3.21, 22.11], [-10.04, 2.81, 23.17], [-11.38, 4.83, 31.71], [-12.71, 6.86, 30.73], [-11.78, 3.21, 28.76], [-13.12, 5.24, 27.81], [-13.53, 3.62, 25.87], [-14.86, 5.65, 24.91], [-3.6, 6.46, 22.12], [-2.27, 4.43, 23.17], [-8.72, 0.77, 31.71], [-10.04, 2.8, 30.73], [-10.97, 6.46, 28.76], [-10.45, 1.18, 27.81], [-12.71, 6.87, 25.87], [-12.2, 1.59, 24.91], [-11.37, 4.84, 22.12], [-5.75, 5.24, 23.17], [-14.86, 5.64, 31.71], [-14.34, 0.36, 30.73], [-15.26, 4.02, 28.76], [-1.86, 6.05, 27.81], [-2.27, 4.43, 25.87], [-3.59, 6.46, 24.91], [-7.9, 4.02, 22.11], [-13.52, 3.62, 23.17], [-12.2, 1.58, 31.71], [-13.52, 3.61, 30.73], [-14.45, 7.27, 28.76], [-13.93, 1.99, 27.81], [-14.34, 0.37, 25.87], [-0.94, 2.4, 24.91], [-7.08, 7.27, 22.11], [-3.09, 1.18, 23.17], [-3.6, 6.45, 31.71], [-3.08, 1.17, 30.73], [-4.01, 4.84, 28.76], [-5.34, 6.87, 27.81], [-5.75, 5.24, 25.87], [-7.08, 7.27, 24.9], [-0.94, 2.4, 22.12], [-14.34, 0.37, 23.17], [-0.94, 2.39, 31.71], [-2.27, 4.42, 30.73], [-1.34, 0.78, 28.76], [-2.68, 2.81, 27.81], [-3.08, 1.18, 25.87], [-4.41, 3.21, 24.9], [-12.19, 1.59, 22.12], [-9.23, 6.05, 23.17]], "relaxed_positions_A": [[-9.21, 1.66, 6.69], [-9.21, 6.93, 7.39], [-7.37, 4.81, 7.46], [-7.37, 2.36, 8.81], [-9.21, 0.1, 9.33], [-9.21, 5.1, 9.67], [-9.21, 2.59, 10.97], [-7.37, 0.5, 11.48], [-7.37, 5.67, 11.76], [-7.37, 1.64, 14.01], [-7.37, 6.81, 14.29], [-9.18, 4.77, 15.02], [-9.18, 2.13, 16.11], [-11.13, -0.05, 16.5], [-7.17, 5.06, 17.12], [-7.31, 2.41, 18.31], [-9.35, 0.42, 18.57], [-9.22, 5.74, 19.05], [-5.53, 1.66, 6.69], [-5.53, 6.93, 7.39], [-3.69, 4.81, 7.46], [-3.69, 2.36, 8.81], [-5.53, 0.1, 9.33], [-5.53, 5.1, 9.67], [-5.53, 2.59, 10.97], [-3.68, 0.5, 11.48], [-3.68, 5.67, 11.76], [-3.68, 1.64, 14.01], [-3.68, 6.81, 14.29], [-5.52, 4.75, 14.85], [-5.55, 2.23, 16.08], [-9.17, 7.28, 16.53], [-3.89, 5.1, 17.13], [-3.65, 2.51, 18.21], [-5.3, 0.32, 18.64], [-5.58, 5.47, 19.41], [-1.84, 1.66, 6.69], [-1.84, 6.93, 7.39], [-14.74, 4.81, 7.46], [-14.74, 2.36, 8.81], [-1.84, 0.1, 9.33], [-1.84, 5.1, 9.67], [-1.84, 2.59, 10.97], [-14.74, 0.5, 11.48], [-14.74, 5.67, 11.76], [-14.74, 1.64, 14.01], [-14.74, 6.81, 14.29], [-1.87, 4.78, 15.01], [-1.77, 2.19, 16.08], [-3.67, -0.01, 16.46], [-14.61, 4.95, 17.01], [-14.74, 2.41, 18.32], [-2.01, 0.27, 18.68], [-1.79, 5.63, 19.02], [-12.9, 1.66, 6.69], [-12.9, 6.93, 7.39], [-11.05, 4.81, 7.46], [-11.05, 2.36, 8.81], [-12.9, 0.1, 9.33], [-12.9, 5.1, 9.67], [-12.9, 2.59, 10.97], [-11.05, 0.5, 11.48], [-11.05, 5.67, 11.76], [-11.05, 1.64, 14.01], [-11.05, 6.81, 14.29], [-12.9, 4.73, 14.8], [-12.95, 2.22, 16.11], [-16.55, 7.27, 16.57], [-11.2, 5.11, 17.02], [-11.05, 2.6, 18.25], [-12.74, 0.43, 18.69], [-12.92, 5.55, 19.15], [-4.47, 3.21, 31.25], [-5.79, 5.24, 30.27], [-4.87, 1.59, 28.3], [-6.2, 3.62, 27.36], [-6.59, 2.0, 25.39], [-7.92, 4.03, 24.42], [-8.79, 0.84, 21.46], [-6.67, 2.06, 22.69], [-7.95, 4.02, 31.25], [-9.27, 6.05, 30.27], [-8.35, 2.41, 28.3], [-9.68, 4.44, 27.36], [-10.08, 2.81, 25.4], [-11.45, 4.83, 24.48], [-14.89, 5.71, 21.84], [-12.68, 6.96, 22.74], [-7.13, 7.27, 31.25], [-6.61, 1.99, 30.27], [-7.53, 5.65, 28.3], [-7.02, 0.38, 27.36], [-9.27, 6.06, 25.39], [-8.77, 0.76, 24.41], [-4.5, 3.24, 21.67], [-10.09, 2.84, 22.71], [-11.43, 4.84, 31.25], [-12.75, 6.86, 30.27], [-11.83, 3.22, 28.3], [-13.16, 5.25, 27.36], [-13.57, 3.62, 25.43], [-14.92, 5.65, 24.53], [-3.63, 6.62, 21.63], [-2.44, 4.54, 22.71], [-8.76, 0.78, 31.25], [-10.09, 2.8, 30.27], [-11.01, 6.47, 28.3], [-10.5, 1.19, 27.36], [-12.77, 6.88, 25.42], [-12.28, 1.57, 24.45], [-11.39, 4.87, 21.75], [-5.87, 5.32, 22.56], [-14.91, 5.65, 31.25], [-14.39, 0.37, 30.27], [-15.31, 4.03, 28.3], [-1.9, 6.06, 27.36], [-2.31, 4.43, 25.41], [-3.62, 6.49, 24.45], [-7.99, 4.04, 21.65], [-13.55, 3.68, 22.74], [-12.24, 1.59, 31.25], [-13.57, 3.62, 30.27], [-14.49, 7.28, 28.3], [-13.98, 2.0, 27.36], [-14.41, 0.38, 25.43], [-0.96, 2.41, 24.48], [-7.17, 7.41, 21.51], [-3.2, 1.24, 22.71], [-3.65, 6.46, 31.25], [-3.13, 1.18, 30.27], [-4.05, 4.84, 28.3], [-5.38, 6.87, 27.36], [-5.78, 5.25, 25.38], [-7.1, 7.27, 24.4], [-1.01, 2.49, 21.73], [-14.36, 0.48, 22.74], [-0.99, 2.4, 31.25], [-2.31, 4.43, 30.27], [-1.39, 0.78, 28.3], [-2.72, 2.81, 27.36], [-3.13, 1.2, 25.4], [-4.43, 3.23, 24.44], [-12.25, 1.63, 21.55], [-9.25, 6.14, 22.66]], "largest_force_eV_per_A": 0.064}, "notes_on_the_results": {"warnings": ["TaAs has few states at its Fermi level, which its faces, strain or doping can therefore move, and it's calculated without spin–orbit coupling.", "The joined cell has rearranged, moving an atom of Ta in TaAs by 2.3 Å, and another search could end elsewhere.", "Alone, the slab of TaAs has rearranged, moving an atom of Ta by 2.1 Å, much as in the joined cell. Its bare levels are that slab's, and the work is measured against it.", "The new slab is one more start, and not a search of the face's reconstructions, and the second joined cell is one more placing. A lower joined cell would have a higher work, and could have another line-up and dipole. The comparison with measurements had each search's own bare slabs and joined cell, so it doesn't test a work that is found this way."]}, "run_times": ["structure search with the learned potential PET-MAD and D3 (144 atoms): 183 s on 16 vCPUs (AMD EPYC).", "r²SCAN+rVV10 relaxation of a slab in our DFT code, 3 runs (72 to 144 atoms): 178 to 464 s each on 16 vCPUs (Intel Xeon).", "r²SCAN+rVV10 single point of a slab in our DFT code (144 atoms): 568 s on 60 vCPUs (Intel Xeon).", "r²SCAN+rVV10 single point of a slab in our DFT code, 2 runs (72 atoms): 335 to 372 s each on 16 vCPUs (Intel Xeon).", "r²SCAN+rVV10 single point of a slab in our DFT code, 2 runs (144 atoms): 222 to 236 s each on 32 vCPUs (AMD EPYC).", "r²SCAN+rVV10 single point of a slab in our DFT code, 3 runs (72 atoms): 111 to 489 s each on 16 vCPUs (AMD EPYC, Intel Xeon).", "r²SCAN+rVV10 relaxation of a slab in our DFT code (72 atoms): 145 s on 8 vCPUs (AMD EPYC).", "search of a film's placings with the learned potential PET-MAD and D3 (144 atoms): 57 s on 16 vCPUs (Intel Xeon).", "r²SCAN+rVV10 relaxation of a slab in our DFT code (144 atoms): 620 s on 16 vCPUs (AMD EPYC)."]}